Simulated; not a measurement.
{"formula": "BP", "space_group": "P6_3mc", "property": "point defect", "of": {"defect": "O on P's site"}, "method": {"name": "HSE06 supercell at one k-point, with the atoms held where r²SCAN left them after a search in PBEsol, and corrected for its size", "program": "VASP 6.6.1, with our DFT code for the band gap and the permittivities, our DFT code for the step to the valence-band top, and pydefect 0.10.1 for the correction", "known_error": "Twenty donors' levels were 0.13 eV from measured ones on average, but the eight deeper than 0.1 eV were 0.3 off and the worst 1.2. Any check of this hybrid's levels against measurement, here or in the notes, used r²SCAN's step from the supercell's highest filled level to the valence-band top. None was repeated with the hybrid's own step, which is used here. That step is calculated in our DFT code, and is taken to be the same in VASP."}, "notes": ["Charges from +1 to −1 were calculated, in a supercell of 72 atoms whose images lie 9.6 Å apart. There, at one mean-value k-point, away from Γ, VASP relaxed nine defect structures with PBEsol, and then, with r²SCAN, the best at each charge that the defect held. A relaxation stops, often at its first step in the second functional, once it is predicted to gain under 4 meV more in the first or 8 meV in the second, and that gain is counted. One that runs out of steps may have up to 50 meV left. The size correction (after Kumagai and Oba) uses a static permittivity of 8.6 to 9.1 by axis.", "Only the nearest neighbours are listed, so longer bonds may be left out.", "The remaining notes are on the crystal's structure and ground state.", "A real form can lie above another if it is made at high pressure or temperature. DFT can also misrank two forms, as r²SCAN puts rutile above anatase, and hcp Co above bcc.", "The gap in r²SCAN is typically 20 to 30% too narrow, by our tests."], "structure": {"cell": {"a": 3.191, "c": 5.295}, "sites": [["B", "2b", "1/3", "2/3", 0], ["P", "2b", "1/3", "2/3", 0.3742]], "relaxed_in": "r²SCAN", "starting_structure": "a calculated one from the Materials Project"}, "values": {"host_band_gap_eV": 1.71, "stable_charges": [0, -1], "transition_levels": [{"charges": "0/-1", "above_valence_band_eV": 1.58, "below_conduction_band_eV": 0.13}]}, "ground_state": {"method": "r²SCAN", "program": "our DFT code", "energy_above_hull_meV_per_atom": 14, "magnetic_order": "none"}, "notes_on_the_results": {"notes": ["VASP then ran HSE06 on three of the defect's structures and on the perfect cell, with the atoms held. Those are the states that were stable in r²SCAN or might become so, and the hybrid hasn't tested any other charge. The valence-band top is the perfect cell's highest level, moved by HSE06's own step from its k-point to the true top, and the gap of 1.7 eV is HSE06's by our DFT code. The step from the perfect cell's highest filled level to the valence-band top is 0.58 eV, by two HSE06 runs in our DFT code on r²SCAN's structures: the perfect supercell at its one k-point, and the crystal's own cell on a k-mesh. Having only one k-point shifts that level, usually downwards through the exact exchange, and counting the step from it cancels that error.", "As the Fermi level rises through the gap, the defect's charge goes from 0 to −1. (0/−1) lies 1.58 eV above the valence-band top and 0.13 eV below the conduction-band bottom. No positive state was found to be stable in the gap (though the crossing (+1/0) lies only 0.01 eV inside the valence band).", "Counting from the valence-band top, the study from r²SCAN's energies, in the same gap, has (+1/0) at 0.02 eV; (0/−1) at 1.62 eV.", "At a charge of 0, with one unpaired electron and 56% of the atoms' spin on one B, it has 3 B at 1.64 Å, where P had 4 B at 1.96 Å (of which 1 B is now 2.66 Å away), and lies 0.4 Å off the site. At a charge of −1, it has 3 B at 1.60 to 1.66 Å, where P had 4 B at 1.96 Å (of which 1 B is now 2.70 Å away), and lies 0.5 Å off the site.", "The remaining notes are on the crystal's structure and ground state.", "The crystal lies 14 meV per atom above another structure of this formula, a measured one (COD 9008835) in space group F-43m."]}, "run_times": {"this_property": ["Our DFT code, r²SCAN single point (4 atoms, 245 k-points): 3 s on 4 vCPUs (Intel Xeon 6975P-C).", "Our DFT code, HSE06 single point with band energies (4 atoms, 405 k-points, bands at 1 k-point): 20 s on 16 vCPUs (Intel Xeon).", "Our DFT code, r²SCAN single point with band energies (4 atoms, 486 k-points, bands at 4 k-points): 3 s on 4 vCPUs (Intel Xeon 6975P-C).", "Our DFT code, r²SCAN DFPT Γ-point phonons, permittivity and Born charges with their ground state (4 atoms, 405 k-points, further k-points of its own for the field's response): 23 s on 4 vCPUs (Intel Xeon).", "pydefect, finite-size charge corrections, 10 runs: 2 s each on 4 vCPUs (AMD EPYC), summing to 20 s.", "Our DFT code, HSE06 single point of the perfect supercell for the step to the valence-band top (72 atoms, 1 k-point): 15 s on 16 vCPUs (Intel Xeon).", "Our DFT code, HSE06 single point with band edges for the step to the valence-band top (4 atoms, 405 k-points): 10 s on 16 vCPUs (Intel Xeon).", "Its runs, timed or not, include those on the perfect crystal, and the semilocal search for the defect's structures."]}}